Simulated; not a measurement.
{"subject": "Diffusion of one Pd adatom on bare wurtzite ZnO(10-10)", "series": ["Adatoms on bare wurtzite ZnO(10-10), in which the adatom changes", "Pd adatoms on bare faces of compounds and semiconductors, in which the substrate changes"], "substrate": "The cell has Zn₆₄O₆₄ and one adatom, in 12.90 × 10.39 Å at 90°, and is 24.8 Å high. The slab was cut from the bulk crystal, with 4 bilayers, of which the lowest 2 are held. Its back is bare. Its lattice constants are r²SCAN+rVV10's. The clean slab was relaxed in each semilocal method, also from one random shake, which found nothing lower by over 0.02 eV.", "method": {"r²SCAN+rVV10": "Plane-wave PAW in the DFT code, with a cutoff of 570 eV (the middle of a smooth one), 2 × 2 k-points shifted off Γ, Gaussian smearing of 0.01 eV extrapolated to zero, and a dipole correction. Spin is collinear, with a free moment. Each site and saddle is converged to 0.03 eV/Å on DFT's own forces, and each saddle's DFT curvature along its path is negative or nearly zero, unless a doubt says otherwise. Forces had an SCF tolerance of 1e-6 eV an atom, which is looser than the default. Each energy had the default, and the program's search for lower electronic states.", "rev-vdW-DF2": "Converged in the same way in the same cell, with a cutoff of 510 eV. r²SCAN+rVV10's points didn't give its barriers, so it had a search of its own, from those paths.", "PBEsol": "Converged in the same way in the same cell, with a cutoff of 510 eV. Its points began at r²SCAN+rVV10's, and it had no search of its own for other sites or paths.", "HSE06+D3(BJ)": "Single points on r²SCAN+rVV10's structures, at 510 eV, with the search for lower electronic states. D3 has its published weights, under which its coefficients can jump along a path, so the barriers are HSE06's without it. Only each route's highest saddle was repeated.", "search": "The learned potential PET-MAD-S v1.6.0, corrected to this case's 32 r²SCAN+rVV10 points, proposed the structures. From 18 unlike places it found 4 sites and traced 7 paths between sites. Exchange with the surface's atoms isn't covered. Every energy here is DFT's, but which sites a saddle joins, and the stability of each point in other directions, rest on that corrected potential. One more round let routes stop at minima beneath the surface that lie above the lowest site, and gave no clearly lower route on the corrected potential.", "left_out": "The energies have no zero-point or thermal part, and no spin–orbit coupling. The cell is neutral, and the surface has no defects but those named."}, "known_errors": ["Against 87 measured barriers on flat faces, mostly of metals, r²SCAN+rVV10's median error is 26% (0.08 eV), more often too high than too low, which misses our mark of 20%. Between cases that share an adatom or a substrate and differ by over 0.1 eV, it has the right order in 169 of 186 pairs, with a mean error of 47% of the mean difference. The measurements have errors too, and those of different laboratories sometimes differ severalfold. Only 9 of them aren't on metals (Ge(001), Si(001), TiO2(110), graphene), and there the median error is 31% (0.09 eV), or 26% in PBEsol.", "Against 26 measured adsorption energies of metal atoms, nearly all on metals, r²SCAN+rVV10's median error is 26% (0.53 eV; always guessing the measured median gives 15%), and it binds too strongly in 21. That misses our mark of 10%.", "A harder search from other starts, begun on another potential, was made for 19 random cases of this sort (4 slower ones, on the less symmetric faces above all, had not ended, and may do worse). It changed 1 of 18 barriers by over 0.03 eV (+0.12 eV), and 3 more had a value in only one of the searches. Rearranged structures are only met by chance, and it met one over 0.1 eV below the usual search's lowest in 4 of those cases. In one its lowest site was 0.1 eV (3%) lower.", "Thicker or wider slabs of this sort weren't tried with an adatom."], "meanings": "An adsorption energy is from the clean slab and the free atom, and is negative where the atom binds. A barrier for hopping is the highest saddle on the lowest route that was found from the adatom's lowest site to a copy of it, less that site's energy. A structure counts as rearranged, and not as a site, if an atom of the slab has left its place, or if the adatom lies over 2 Å below where it would touch the slab from above (by covalent radii).", "energies_eV": {"barrier for hopping, in the easiest direction": {"r²SCAN+rVV10": 0.312, "rev-vdW-DF2": 0.313, "PBEsol": 0.31, "HSE06": 0.412}, "barrier for hopping, in any other direction": {"r²SCAN+rVV10": 0.556, "rev-vdW-DF2": 0.579, "PBEsol": 0.578, "HSE06": 0.553}, "adsorption energy": {"r²SCAN+rVV10": -2.223, "rev-vdW-DF2": -1.958, "PBEsol": -2.066, "HSE06+D3(BJ)": -1.755}}, "agreement_between_methods": ["The barrier for hopping spans 0.102 eV among these 4 methods, or 30% of their mean size.", "The adsorption energy spans 0.468 eV among these 4 methods, or 23% of their mean size.", "They agree on the sign of each energy that more than one of them gives."], "rates_per_second": {"about": "At 25, 100, 250 and 400 °C, for crossing one copy of that saddle from the site that its barrier counts from, by transition-state theory with no tunnelling or recrossing. Every method takes r²SCAN+rVV10's prefactors, which treat the adatom alone, on a held slab, as a quantum harmonic oscillator. The prefactors haven't been checked against measurements, and an error of 0.1 eV in a barrier changes a rate 49-fold at 25 °C and 5.6-fold at 400 °C.", "hopping, in the easiest direction": {"prefactor": "1.7e12, 1.7e12, 1.7e12, 1.6e12 (from vibrations of 0.9, 3.4 and 4.7 THz at the site, and 2.7 and 3.4 THz across the saddle)", "r²SCAN+rVV10": "8.9e6, 1.0e8, 1.6e9, 7.6e9", "rev-vdW-DF2": "8.6e6, 9.8e7, 1.6e9, 7.5e9", "PBEsol": "9.6e6, 1.1e8, 1.7e9, 7.9e9", "HSE06": "1.8e5, 4.5e6, 1.8e8, 1.4e9", "fastest_over_slowest": "53, 24, 9.6, 5.8"}, "hopping, in any other direction": {"prefactor": "1.6e12, 1.6e12, 1.6e12, 1.6e12 (from vibrations of 0.9, 3.4 and 4.7 THz at the site, and 2.7 and 3.6 THz across the saddle)", "r²SCAN+rVV10": "6.4e2, 4.9e4, 7.0e6, 1.1e8", "rev-vdW-DF2": "2.6e2, 2.4e4, 4.2e6, 7.3e7", "PBEsol": "2.7e2, 2.5e4, 4.3e6, 7.5e7", "HSE06": "7.2e2, 5.4e4, 7.5e6, 1.1e8", "fastest_over_slowest": "2.8, 2.2, 1.8, 1.6"}}, "routes_in_r²SCAN+rVV10": {"barrier for hopping, in the easiest direction": "The route runs along [1-210]. On the corrected potential the route has 2 moves, of 1.8 and 1.8 Å, and advances by (3.2, 0.0) Å.", "barrier for hopping, in any other direction": "The route runs across [1-210]. On the corrected potential the route has 4 moves, of 1.8, 1.2, 2.4 and 1.8 Å, and advances by (3.2, -5.2) Å."}, "sites_and_saddles_in_r²SCAN+rVV10": {"lowest site": {"nearest_neighbours_A": "1 O at 2.05, 1 Zn at 2.50", "height_over_the_clean_slab's_outermost_atom_A": 1.57, "most_displaced_atom_of_the_slab": "Zn, by 0.38 Å", "adatom's_Bader_charge_e": 0.07, "adatom's_Hirshfeld_moment_muB": 0.0, "highest_filled_and_lowest_empty_level_at_the_sampled_k_points_from_the_vacuum_eV": {"r²SCAN+rVV10": [-5.11, -3.95], "HSE06+D3(BJ)": [-5.62, -3.47]}, "atoms_around_the_adatom_A": "Pd 0.00 0.00 0.00; O 0.00 -1.27 -1.61; Zn 0.00 1.93 -1.58; Zn 1.68 -0.62 -2.43; Zn -1.68 -0.63 -2.43; O 1.62 1.31 -2.58; O -1.63 1.31 -2.57; Zn 0.00 -3.13 -1.89; O 3.22 -1.32 -1.56; O -3.23 -1.32 -1.56; O 0.00 3.81 -1.57"}, "saddle of the hop in the easiest direction": {"energy_over_the_lowest_site_eV": 0.312, "nearest_neighbours_A": "1 O at 2.45, 1 Zn at 2.50, 1 O at 2.61, 1 Zn at 2.63, 1 Zn at 2.77", "height_over_the_clean_slab's_outermost_atom_A": 1.34, "most_displaced_atom_of_the_slab": "Zn, by 0.27 Å", "adatom's_Bader_charge_e": 0.08, "adatom's_Hirshfeld_moment_muB": 0.0, "highest_filled_and_lowest_empty_level_at_the_sampled_k_points_from_the_vacuum_eV": {"r²SCAN+rVV10": [-5.07, -4.15], "HSE06+D3(BJ)": [-5.76, -3.7]}, "adatom's_rough_share_of_the_motion_along_the_path": 0.82, "atoms_around_the_adatom_A": "Pd 0.00 0.00 0.00; O -1.25 -1.66 -1.30; Zn -1.30 1.56 -1.46; O 0.25 0.82 -2.47; Zn 0.34 -1.15 -2.34; Zn 1.78 1.51 -1.50; O 1.88 -1.74 -1.35; Zn -2.92 -1.10 -2.13; O -2.93 0.85 -2.28; O -1.32 3.42 -1.35; O 1.87 3.37 -1.34; Zn -1.30 -3.50 -1.65"}, "saddle of the hop in another direction": {"energy_over_the_lowest_site_eV": 0.556, "nearest_neighbours_A": "2 Zn at 2.48", "height_over_the_clean_slab's_outermost_atom_A": 1.63, "most_displaced_atom_of_the_slab": "Zn, by 0.13 Å", "adatom's_Bader_charge_e": 0.06, "adatom's_Hirshfeld_moment_muB": 0.0, "highest_filled_and_lowest_empty_level_at_the_sampled_k_points_from_the_vacuum_eV": {"r²SCAN+rVV10": [-5.31, -4.1], "HSE06+D3(BJ)": [-6.15, -3.65]}, "adatom's_rough_share_of_the_motion_along_the_path": 0.92, "atoms_around_the_adatom_A": "Pd 0.00 0.00 0.00; Zn 1.61 0.25 -1.87; Zn -1.61 0.25 -1.87; O 0.00 -0.51 -2.68; O 1.60 2.10 -1.62; O -1.60 2.11 -1.62; Zn 0.00 -2.46 -2.45; Zn 0.00 2.71 -2.46; O 1.61 -3.07 -1.61; O -1.61 -3.07 -1.61; O -3.22 -0.50 -2.59; O 3.22 -0.50 -2.59"}, "other site 1": {"energy_over_the_lowest_site_eV": 0.262, "nearest_neighbours_A": "1 O at 2.28, 2 Zn at 2.50, 1 Zn at 2.61", "height_over_the_clean_slab's_outermost_atom_A": 1.21, "most_displaced_atom_of_the_slab": "Zn, by 0.22 Å", "adatom's_Bader_charge_e": 0.09, "adatom's_Hirshfeld_moment_muB": 0.0, "highest_filled_and_lowest_empty_level_at_the_sampled_k_points_from_the_vacuum_eV": {"r²SCAN+rVV10": [-5.26, -4.08]}, "atoms_around_the_adatom_A": "Pd 0.00 0.00 0.00; O 0.00 0.56 -2.21; Zn 1.61 1.38 -1.34; Zn -1.61 1.38 -1.34; Zn 0.00 -1.45 -2.17; O -1.59 -1.99 -1.21; O 1.59 -1.99 -1.21; O 1.62 3.23 -1.22; O -1.62 3.23 -1.22; O 3.20 0.60 -2.14; O -3.20 0.60 -2.14; Zn -3.21 -1.36 -2.01; Zn 3.21 -1.36 -2.01"}}, "in_the_other_searches": {"rev-vdW-DF2": {"lowest site": {"nearest_neighbours_A": "1 O at 2.05, 1 Zn at 2.52", "size_of_the_adatom's_moment_muB": 0.0}, "saddle of the easiest hop": {"nearest_neighbours_A": "2 Zn at 2.62, 2 O at 2.62, 1 O at 2.67, 1 Zn at 2.67", "size_of_the_adatom's_moment_muB": 0.0}}}, "clean_surface": {"band_edges_on_a_Γ_centred_2x2_mesh_from_the_vacuum_eV": {"r²SCAN+rVV10": [-5.91, -4.65], "HSE06+D3(BJ)": [-6.7, -4.17]}, "the_same_at_the_k_points_of_the_adatom's_runs,_which_can_miss_the_edges": {"r²SCAN+rVV10": [-6.07, -4.2], "HSE06+D3(BJ)": [-6.86, -3.74]}}, "free_atom": {"moment_muB": {"r²SCAN+rVV10": 0.0, "rev-vdW-DF2": 0.0, "PBEsol": 0.0, "HSE06+D3(BJ)": 0.0}}, "run_times": ["r²SCAN+rVV10 relaxation of a clean slab (128 atoms): 177 s on 16 vCPUs (AMD EPYC).", "search for sites and paths on the learned potential PET-MAD-S v1.6.0 (129 atoms): 111 s on 16 vCPUs (Intel Xeon).", "r²SCAN+rVV10 single points that steer the search in the DFT code, 9 runs (129 atoms): 25 to 36 s each on one H100.", "search for sites and paths on the learned potential PET-MAD-S v1.6.0, corrected to the DFT points so far, 7 runs (129 atoms): 136 to 618 s each on 16 vCPUs (AMD EPYC, Intel Xeon).", "r²SCAN+rVV10 points that settle a minimum, and its search for lower states, in the DFT code, 2 runs (129 atoms): 45 to 53 s each on one H100.", "r²SCAN+rVV10 points that settle a saddle, and its search for lower states, in the DFT code, 3 runs (129 atoms): 50 to 64 s each on one H100.", "r²SCAN+rVV10 single point of a clean slab, with the search for lower states, in the DFT code (128 atoms): 124 s on 16 vCPUs (AMD EPYC).", "r²SCAN+rVV10 states of a free atom in the DFT code (1 atoms): 141 s on 8 vCPUs (AMD EPYC).", "r²SCAN+rVV10 single point of a clean slab, for its band edges, in the DFT code (128 atoms): 7 s on one H200.", "r²SCAN+rVV10 single points for the adatom's vibrations in the DFT code, 3 runs (129 atoms): 22 to 41 s each on one H100.", "rev-vdW-DF2 relaxation of a clean slab, 2 runs (128 atoms): 33 to 136 s each on 16 vCPUs (AMD EPYC).", "rev-vdW-DF2 single point of a clean slab, with the search for lower states, in the DFT code (128 atoms): 88 s on 16 vCPUs (AMD EPYC).", "rev-vdW-DF2 states of a free atom in the DFT code (1 atoms): 38 s on 8 vCPUs (AMD EPYC).", "rev-vdW-DF2 points that settle a minimum, and its search for lower states, in the DFT code, 2 runs (129 atoms): 48 to 108 s each on one H100.", "rev-vdW-DF2 points that settle a saddle, and its search for lower states, in the DFT code, 4 runs (129 atoms): 42 to 62 s each on one H100.", "rev-vdW-DF2 single points that steer the search in the DFT code, 3 runs (129 atoms): 16 to 21 s each on one H100.", "PBEsol relaxation of a clean slab, 2 runs (128 atoms): 18 to 107 s each on 16 vCPUs (AMD EPYC).", "PBEsol single point of a clean slab, with the search for lower states, in the DFT code (128 atoms): 101 s on 16 vCPUs (AMD EPYC).", "PBEsol states of a free atom in the DFT code (1 atoms): 21 s on 8 vCPUs (AMD EPYC).", "PBEsol points that settle a minimum, and its search for lower states, in the DFT code, 2 runs (129 atoms): 34 to 40 s each on one H100.", "PBEsol points that settle a saddle, and its search for lower states, in the DFT code, 3 runs (129 atoms): 37 to 44 s each on one H100.", "HSE06+D3(BJ) single point of a clean slab, with the search for lower states, in the DFT code (128 atoms): 51 s on one H200.", "HSE06+D3(BJ) states of a free atom in the DFT code (1 atoms): 50 s on 8 vCPUs (Intel Xeon).", "HSE06+D3(BJ) single point of a clean slab, for its band edges, in the DFT code (128 atoms): 11 s on one H200.", "HSE06+D3(BJ) single points, with the search for lower states, in the DFT code (129 atoms): 155 s on one H100."]}